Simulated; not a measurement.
{"formula": "Ti2Ta2NbC5", "space_group": "R3m", "property": "plasma frequency and Fermi velocity", "method": {"name": "r²SCAN", "program": "The DFT code and BoltzTraP2 26.3.1", "known_error": "In our tests on 28 metals, its plasma frequencies missed the measured ones by 13% in the median and were mostly too high, most of all in the magnets Fe and FeSn, at 1.7 and 2.6 times the measured."}, "notes": ["BoltzTraP2 interpolated the bands from 1403 irreducible k-points. The sums over the Fermi surface are at 300 K, without spin–orbit coupling. The plasma frequency is Drude's, unscreened. All electrons are taken to have one mean free path λ, which isn't calculated. Correlations that make electrons heavier are left out."], "structure": {"cell": {"a": 3.126, "c": 38.201}, "sites": [["Ti", "3a", 0, 0, 0], ["Ti", "3a", 0, 0, 0.3974], ["Ta", "3a", 0, 0, 0.1986], ["Ta", "3a", 0, 0, 0.6002], ["Nb", "3a", 0, 0, 0.7972], ["C", "3a", 0, 0, 0.0968], ["C", "3a", 0, 0, 0.3], ["C", "3a", 0, 0, 0.4985], ["C", "3a", 0, 0, 0.6985], ["C", "3a", 0, 0, 0.8994]], "relaxed_in": "r²SCAN", "starting_structure": "a calculated one from the Materials Project"}, "values": {"plasma_frequency_eV": 5.48, "rms_fermi_velocity_1e5_m_per_s": 6.49, "resistivity_times_mean_free_path_1e-16_ohm_m2": 11.3, "lowest_plasma_frequency_eV": 5.21, "highest_plasma_frequency_eV": 5.6, "resistivity_times_mean_free_path_along_best_axis_1e-16_ohm_m2": 10.8, "resistivity_times_mean_free_path_along_worst_axis_1e-16_ohm_m2": 12.4}, "ground_state": {"method": "r²SCAN", "program": "dft", "energy_above_hull_meV_per_atom": 40, "magnetic_order": "none"}, "notes_on_the_results": {"notes": ["The plasma frequency is 5.60 eV in the ab plane and 5.21 along c, with a root mean square of 5.48. On their own k-mesh, these sums have 0.29 states per eV and atom at the Fermi level.", "The resistivity times λ is 10.8 × 10⁻¹⁶ Ω m² in the ab plane and 12.4 along c, with a harmonic mean of 11.3."]}, "run_times": {"this_property": ["r²SCAN single point with band energies, 6 runs (10 atoms, 400 k-points): from 10 s (bands at 72 k-points) to 2.5 min (bands at 1,403 k-points) on 4 vCPUs, summing to 5.7 min.", "r²SCAN single point with band energies (10 atoms, 400 k-points, bands at 512 k-points): 3 s on one H100 GPU.", "BoltzTraP2, band interpolation and Boltzmann transport, 4 runs (10 atoms, 6 bands): from 8 s (72 irreducible k-points) to 15 s (1,403 irreducible k-points) on 4 vCPUs (Intel Xeon), summing to 41 s.", "Together these used 25 vCPU-minutes and 3 s of an H100."]}}